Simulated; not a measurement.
{"formula": "Ca3Ag2Au", "space_group": "P4/mmm", "property": "orbital make-up of the electronic states", "method": {"name": "r²SCAN, with Löwdin's projections of the states", "program": "our DFT code", "known_error": "In our tests on 61 crystals, our DFT code and VASP agreed within 0.05 eV on a centre and 1 point on a share nine times in ten, but another choice of orbitals often changes a share by 10 to 60% of itself, and typically moves a centre by 0.1 eV, or by 0.3 for an early metal's d and 0.7 for a metal's p."}, "notes": ["Our DFT code projects the states on free atoms' orbitals, made orthogonal by Löwdin's method, and our own script averages over energy, so counts and shares are approximate.", "A shell's centre is the mean energy of the middle 80% of its filled states, over all its element's atoms, and its marks are the means around their 10% and 90% points. Its count includes its share of the bonds, so a formally empty shell has one too.", "Energies are from the Fermi level, and states are counted down to −12 eV. A shell may have gaps between its marks, so its centre is a mean and needn't be a level. Weight in a distant band can pull a mark far out, and the centre too.", "Densities of states are of both spins, and are converged to about 5%, except beside narrow peaks and in dips. Those at the Fermi level are averaged over about 0.1 eV, so beside a steep edge they take in its tail.", "The empty d shell of Ca is projected on for the shares, and not for the counts.", "The d shell of Ca is wide enough to take in part of the neighbours' states, so its weight at the Fermi level can be too high.", "These states are calculated without spin–orbit coupling, which would split Au 5d."], "caution": "Some of these results are doubtful; see the notes after them.", "structure": {"cell": {"a": 3.66, "c": 10.972}, "sites": [["Ca", "1a", 0, 0, 0], ["Ca", "2g", 0, 0, 0.3409], ["Ag", "2h", 0.5, 0.5, 0.168], ["Au", "1d", 0.5, 0.5, 0.5]], "relaxed_in": "r²SCAN", "starting_structure": "a calculated one from the Alexandria database"}, "values": {"filled_shells": {"Ag 4d": {"electrons_per_atom": 9.9, "centre_eV": -5.06, "lower_mark_eV": -5.3, "upper_mark_eV": -4.7}, "Au 5d": {"electrons_per_atom": 9.8, "centre_eV": -4.75, "lower_mark_eV": -5.2, "upper_mark_eV": -4.2}}, "states_at_the_fermi_level_per_eV_per_atom": 0.78, "mean_states_per_eV_per_atom_in_ranges_from_the_fermi_level": {"−1.5 to 0 eV": 0.34, "−0.3 to 0 eV": 0.63, "0 to 0.3 eV": 0.73, "0 to 1.5 eV": 0.59}, "shares_at_the_fermi_level_percent": {"Ca 3d": 52, "Ag 4d": 1, "Au 5d": 1, "the rest": 45}, "states_at_the_fermi_level_per_eV_per_atom_of_its_element": {"Ca 3d": 0.81, "Ag 4d": 0.03, "Au 5d": 0.051}}, "ground_state": {"method": "r²SCAN", "program": "our DFT code", "energy_above_hull_meV_per_atom": 33, "magnetic_order": "none"}, "notes_on_the_results": {"notes": ["Within 1.5 eV of the Fermi level the density of states, per eV and atom and averaged over about 0.1 eV, is highest (0.78) at +0.05 eV. Within 1.5 eV of the Fermi level it is lowest (0.20) at −1.25 eV.", "The rest of the states lies in shells that aren't named, such as most elements' outer s, or in no orbital, as between the atoms. At the Fermi level it is so large that the named shells are a poor description. Most metals' empty p shells aren't projected on, so their neighbours' counts and shares take in part of that weight."]}, "run_times": {"this_property": ["Our DFT code, r²SCAN single point with density of states, 2 runs (6 atoms, 400 k-points, 1,944-point k-mesh for the density of states): 85 to 86 s each on 4 vCPUs (Intel Xeon).", "Of these, the runs added for the analysis of the shells (methods run: r²SCAN) used 5.7 vCPU-minutes.", "Of these, the runs added for the analysis of the Fermi level (methods run: r²SCAN) used 5.7 vCPU-minutes.", "A calculation may also rest on runs that weren't added for it."]}}